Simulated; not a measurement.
{"formula": "BiSb3Te6", "space_group": "R-3m", "property": "point defect", "of": {"defect": "interstitial Bi"}, "method": {"name": "HSE06 supercell at one k-point, with the atoms held where r²SCAN+rVV10 left them after a search in PBEsol, and corrected for its size", "program": "VASP 6.6.1, with our DFT code for the band gap and the permittivities, and pydefect 0.10.1 for the correction", "known_error": "This sort of defect wasn't checked systematically, but donors' levels deeper than 0.1 eV were 0.3 eV from measured ones on average, and anion vacancies' 0.5 eV."}, "notes": ["Only its likeliest places were calculated, so a lower one may have been missed. Only the nearest neighbours are listed, so longer bonds may be left out.", "A shallow level's depth isn't the hybrid's own, since the model takes its mass and permittivity from the study in r²SCAN.", "The remaining notes are on the crystal's structure and ground state.", "The ground state's band edges weren't searched for again with spin–orbit coupling, so its gap with that may be too wide. The ground state's two gaps alone don't show whether spin–orbit coupling has inverted the bands.", "Without spin–orbit coupling, the gap in r²SCAN+rVV10 of a compound of Pb, Bi or Po can be far wider than the real one, as it is in PbTe and Bi₂Te₃.", "With spin–orbit coupling a gap in r²SCAN+rVV10 is usually too narrow, unless the bands are inverted, so it needn't be nearer the real one than the gap without."], "caution": "Some of these results are doubtful; see the notes after them.", "values": {"host_band_gap_eV": 0.52, "stable_charges": null, "transition_levels": [{"charges": "+3/+2", "above_valence_band_eV": 0.52, "below_conduction_band_eV": 0.0, "kind": "shallow donor"}, {"charges": "+2/+1", "above_valence_band_eV": 0.52, "below_conduction_band_eV": 0.0, "kind": "shallow donor"}, {"charges": "+1/0", "above_valence_band_eV": null, "below_conduction_band_eV": null}]}, "structure": {"cell": {"a": 8.628, "c": 31.106}, "sites": [["Bi", "6c", 0, 0, 0.3984], ["Sb", "18h", 0.1659, 0.8341, 0.9363], ["Te", "3a", 0, 0, 0], ["Te", "6c", 0, 0, 0.2162], ["Te", "9e", 0.5, 0, 0], ["Te", "18h", 0.1621, 0.8379, 0.1192]], "relaxed_in": "r²SCAN+rVV10", "starting_structure": "an ordered model of a disordered alloy, made by putting other elements into a structure from the Materials Project or the Crystallography Open Database and relaxing it with the learned potential PET-OMat"}, "ground_state": {"method": "r²SCAN+rVV10", "program": "our DFT code", "energy_above_hull_meV_per_atom": 0, "magnetic_order": "none"}, "notes_on_the_results": {"notes": ["Charges from +3 to +1 were calculated, in a supercell of 60 atoms whose images lie 11.5 Å apart. There, at one mean-value k-point, away from Γ, VASP relaxed 13 defect structures with PBEsol, and then, with r²SCAN+rVV10, the best at each charge that the defect held. A relaxation stops, often at its first step in the second functional, once it is predicted to gain under 4 meV more in the first or 8 meV in the second, and that gain is counted. One that runs out of steps may have up to 50 meV left. The size correction (after Kumagai and Oba) uses a static permittivity of 26 to 154 by axis, from our DFT code's perturbation theory with r²SCAN. That functional gives this crystal a direct gap of only 0.39 eV, so the permittivity is a rough one, from a coarse k-mesh that avoids the points of high symmetry.", "VASP then ran HSE06 on three of the defect's structures and on the perfect cell, with the atoms held. Those are the states that were stable in r²SCAN or might become so, and the hybrid hasn't tested any other charge. The valence-band top is the perfect cell's highest level, moved by r²SCAN's step from its k-point to the true top, and the gap of 0.5 eV is HSE06's by our DFT code. These values leave out spin–orbit coupling, which narrows the ground state's gap by 0.20 eV.", "The study in r²SCAN has these doubts. No charge more negative than +1 was calculated. The defect may rearrange again to take more carriers, so which of those are stable isn't known. The hybrid ran only on its structures, so a level beside a charge of 0 isn't settled here either.", "As the Fermi level rises through the gap, the defect's charge seems to go from +3 to +2, then +1, then 0. (+3/+2) is shallow: no deeper state of its electron was found, and a hydrogen-like model with a calculated band mass of 0.22 free-electron masses binds it by under 0.01 eV. (+2/+1) is shallow: no deeper state of its electron was found, and a hydrogen-like model with a calculated band mass of 0.22 free-electron masses binds it by under 0.01 eV. (+1/0) is shallow: no supercell had that charge, and a hydrogen-like model with a calculated band mass of 0.22 free-electron masses binds it by under 0.01 eV. No negative state was found to be stable in the gap.", "Counting from the valence-band top, the study from r²SCAN+rVV10's energies, in the same gap, has (+3/+1) at 0.51 eV; (+1/0) shallow, under 0.01 eV from the conduction-band bottom by a hydrogen-like model. Not all of that study's levels are settled.", "At a charge of +3, it has 6 Te at 3.06 to 3.10 Å and 2 Bi at 3.52 Å.", "No run was made at a charge of 0, so a deeper state there isn't ruled out. No run was made at a negative charge, since the search stops where PBEsol shows no level of the defect's own for more electrons, so such a state isn't ruled out."]}, "run_times": {"this_property": ["Our DFT code, r²SCAN single point (20 atoms, 16 k-points): 11 s on 4 vCPUs (AMD EPYC).", "Our DFT code, r²SCAN single point (20 atoms, 108 k-points): 8 s on 16 vCPUs (AMD EPYC).", "Our DFT code, r²SCAN single point with band energies, 3 runs (20 atoms, 49 k-points): from 10 s (bands at 14 k-points) to 16 s (bands at 39 k-points) on 16 vCPUs (AMD EPYC), summing to 37 s.", "Our DFT code, r²SCAN single point with band energies (20 atoms, 36 k-points, bands at 4 k-points): 14 s on 4 vCPUs (AMD EPYC).", "Our DFT code, HSE06 single point with band energies (20 atoms, 25 k-points, bands at 5 k-points): 3.6 min on 32 vCPUs (AMD EPYC).", "Our DFT code, r²SCAN DFPT permittivity and Born charges with their ground state (20 atoms, 16 k-points): 5.5 min on 16 vCPUs (AMD EPYC).", "Our DFT code, r²SCAN DFPT Γ-point phonons with their ground state (20 atoms, 16 k-points): 32 min on 16 vCPUs (AMD EPYC).", "pydefect, finite-size charge corrections, 19 runs: 2 to 4 s each on 4 vCPUs, summing to 46 s.", "Its runs, timed or not, include those on the perfect crystal, and the semilocal search for the defect's structures."]}}